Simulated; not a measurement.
{"formula": "Sr5Sn2P6", "space_group": "Pbam", "property": "dielectric response", "method": {"name": "r²SCAN perturbation theory for the field, and r²SCAN+rVV10 finite displacements for the vibrations, at 0 K", "program": "dft", "known_error": "In our tests against measurements, in r²SCAN, electronic permittivities of main-group and closed-shell compounds were typically 4% too high (65 crystals), and static ones under 20 were 4% off (85, mostly measured at room temperature)."}, "notes": ["In our tests on crystals that have gaps under 1.5 eV and no Pb or Bi, the electronic permittivity was up to 40% off.", "The indices and the reflectance, at normal incidence, hold well below the gap and above the vibrations, and the polarisability is by Clausius and Mossotti's relation. A single permittivity is a mean over directions, and the single index and the reflectance follow from the mean electronic permittivity. The principal indices are listed lowest first, and the birefringence is their spread.", "Tensors have x along a and y in the plane of a and b, and a Born tensor is that of the atom at its site's listed position, with a row for each direction of the field. An element's sites are numbered in the structure's order.", "The listed frequencies are harmonic, at Γ and transverse, with each degenerate set given once. Stability away from Γ wasn't calculated.", "The values leave out spin–orbit coupling."], "caution": "Some of these results are doubtful; see the notes after them.", "structure": {"cell": {"a": 12.171, "b": 13.851, "c": 4.128}, "sites": [["Sr", "2a", 0, 0, 0], ["Sr", "4g", 0.119, 0.2399, 0], ["Sr", "4g", 0.1266, 0.5698, 0], ["Sn", "4h", 0.2158, 0.8963, 0.5], ["P", "4g", 0.1349, 0.8069, 0], ["P", "4h", 0.0789, 0.3953, 0.5], ["P", "4h", 0.1711, 0.0748, 0.5]], "relaxed_in": "r²SCAN+rVV10", "starting_structure": "a calculated one from the Materials Project"}, "values": {"static_permittivity": 15.6, "electronic_permittivity": 8.57, "ionic_permittivity": 7.0, "refractive_index": 2.93, "principal_refractive_indices": [2.908, 2.916, 2.958], "birefringence": 0.051, "reflectance_below_the_gap": 0.241, "electronic_polarisability_Å3_per_formula_unit": 59.5, "static_permittivity_tensor": [[16.4, 0, 0], [0, 14.9, 0], [0, 0, 15.4]], "electronic_permittivity_tensor": [[8.5, 0, 0], [0, 8.46, 0], [0, 0, 8.75]], "born_charges_e": [{"site": "Sr1", "mean": 2.08, "tensor": [[3.11, -0.43, 0], [-0.31, 1.04, 0], [0, 0, 2.09]]}, {"site": "Sr2", "mean": 2.43, "tensor": [[1.96, 0.12, 0], [0.65, 3.21, 0], [0, 0, 2.12]]}, {"site": "Sr3", "mean": 2.6, "tensor": [[2.83, -0.09, 0], [-0.31, 2.49, 0], [0, 0, 2.48]]}, {"site": "Sn", "mean": 2.29, "tensor": [[2.39, -0.5, 0], [-0.45, 1.62, 0], [0, 0, 2.85]]}, {"site": "P1", "mean": -2.59, "tensor": [[-2.5, 0.1, 0], [0.13, -2.33, 0], [0, 0, -2.95]]}, {"site": "P2", "mean": -2.89, "tensor": [[-3.48, -0.09, 0], [-0.32, -2.42, 0], [0, 0, -2.75]]}, {"site": "P3", "mean": -2.88, "tensor": [[-2.75, 0.44, 0], [0.4, -3.09, 0], [0, 0, -2.79]]}], "infrared_active_frequencies_cm-1": [61, 76, 78, 80, 85, 86, 92, 99, 108, 108, 116, 120, 130, 141, 142, 147, 156, 185, 188, 192, 209, 210, 213, 219, 232, 251, 291, 295, 306, 311, 330, 330], "permittivity_that_each_adds": [0.01, 0.12, 0.06, 0.27, 0.01, 0.02, 0.25, 0.01, 0.12, 0.01, 0.22, 0.01, 0.23, 0.34, 0.12, 0.22, 0.12, 0.45, 0.37, 0.46, 1.05, 0.23, 0.59, 0.41, 0.04, 0.51, 0.33, 0.0, 0.23, 0.15, 0.03, 0.01], "other_optical_frequencies_cm-1": [46, 47, 55, 70, 72, 73, 76, 77, 79, 80, 81, 89, 92, 94, 101, 102, 114, 115, 118, 125, 147, 151, 187, 190, 191, 192, 198, 203, 206, 208, 210, 224, 241, 247, 251, 252, 252, 289, 295, 306, 315, 322, 332], "highest_polar_longitudinal_frequency_cm-1": 336}, "ground_state": {"method": "r²SCAN+rVV10", "program": "dft", "energy_above_hull_meV_per_atom": 0, "magnetic_order": "none"}, "notes_on_the_results": {"notes": ["The least direct gap is only 0.68 eV in r²SCAN+rVV10, whose gaps are usually too narrow, so the electronic permittivity and the figures that grow with it may be too large. In our tests r²SCAN's ε∞ was 7% above measurement in GaAs, but 29% in Cu₂O, whose band edge has d states.", "Of the 7.00 that the ions add to the mean permittivity, 1.05 comes from the vibration at 209 cm⁻¹ (kinetic energy 85% P and 14% Sr) and 0.59 from that at 213 cm⁻¹ (81% P and 17% Sr). The lowest vibration that adds 0.1 or more is at 76 cm⁻¹ (78% Sr and 19% P), and adds 0.12. The polar vibrations' mean frequency, weighted by what each adds and taken over inverse squares, is 155 cm⁻¹.", "The lowest optical vibration's kinetic energy is 55% Sr, 30% Sn and 15% P, and the highest one's 85% P and 15% Sn.", "The structure's symmetry forbids piezoelectricity.", "The remaining notes are on the crystal's structure and ground state.", "At its size, the gap in r²SCAN+rVV10 is typically 20 to 40% too narrow, by our tests, and can be under half the real one."]}, "run_times": {"this_property": ["r²SCAN+rVV10 finite-difference Γ-point phonons with their ground state (26 atoms, 81 k-points): 22 s on one H100 GPU.", "r²SCAN DFPT permittivity and Born charges with their ground state (26 atoms, 81 k-points, 162-point k-mesh for the density and further k-points of its own for the field's response): 4.5 min on 16 vCPUs (AMD EPYC).", "Together these used 73 vCPU-minutes and 22 s of an H100."]}}